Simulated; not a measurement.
{"formula": "Ti3SbS8", "space_group": "R-3m", "property": "orbital make-up of the electronic states", "method": {"name": "r²SCAN+rVV10, with Löwdin's projections of the states", "program": "our DFT code", "known_error": "In our tests on 61 crystals, our DFT code and VASP agreed within 0.05 eV on a centre and 1 point on a share nine times in ten, but another choice of orbitals often changes a share by 10 to 60% of itself, and typically moves a centre by 0.1 eV, or by 0.3 for an early metal's d and 0.7 for a metal's p."}, "notes": ["Our DFT code projects the states on free atoms' orbitals, made orthogonal by Löwdin's method, and our own script averages over energy, so counts and shares are approximate.", "A shell's centre is the mean energy of the middle 80% of its filled states, over all its element's atoms, and its marks are the means around their 10% and 90% points. Its count includes its share of the bonds, so a formally empty shell has one too.", "Energies are from the Fermi level, and states are counted down to −17 eV. A shell may have gaps between its marks, so its centre is a mean and needn't be a level. Weight in a distant band can pull a mark far out, and the centre too.", "Densities of states are of both spins, and are converged to about 5%, except beside narrow peaks and in dips. Those at the Fermi level are averaged over about 0.1 eV, so beside a steep edge they take in its tail.", "The rest of the states lies in shells that aren't named, such as most elements' outer s, or in no orbital, as between the atoms. Most metals' empty p shells aren't projected on, so their neighbours' counts and shares take in part of that weight.", "These states are calculated without spin–orbit coupling, which would split Sb 5p."], "structure": {"cell": {"a": 7.038, "c": 17.66}, "sites": [["Ti", "9d", 0.5, 0, 0.5], ["Sb", "3b", 0, 0, 0.5], ["S", "6c", 0, 0, 0.2446], ["S", "18h", 0.1599, 0.8401, 0.087]], "relaxed_in": "r²SCAN+rVV10", "starting_structure": "a calculated one from the Alexandria database"}, "values": {"filled_shells": {"Ti 3d": {"electrons_per_atom": 2.6, "centre_eV": null, "lower_mark_eV": null, "upper_mark_eV": -1.4}, "Sb 5s": {"electrons_per_atom": 1.6, "centre_eV": -9.9, "lower_mark_eV": -14.8, "upper_mark_eV": -2.0}, "Sb 5p": {"electrons_per_atom": 2.4, "centre_eV": null, "lower_mark_eV": null, "upper_mark_eV": -3.4}, "S 3p": {"electrons_per_atom": 4.6, "centre_eV": -3.06, "lower_mark_eV": -5.1, "upper_mark_eV": -1.3}}, "states_at_the_fermi_level_per_eV_per_atom": 0.26, "mean_states_per_eV_per_atom_in_ranges_from_the_fermi_level": {"−1.5 to 0 eV": 0.32, "−0.3 to 0 eV": 0.13, "0 to 0.3 eV": 0.29, "0 to 1.5 eV": 0.71}, "shares_at_the_fermi_level_percent": {"Ti 3d": 53, "S 3p": 30, "Sb 5s": 14, "Sb 5p": 1, "the rest": 3}, "states_at_the_fermi_level_per_eV_per_atom_of_its_element": {"Ti 3d": 0.55, "Sb 5s": 0.42, "Sb 5p": 0.024, "S 3p": 0.12}}, "ground_state": {"method": "r²SCAN+rVV10", "program": "our DFT code", "energy_above_hull_meV_per_atom": 51, "magnetic_order": "none"}, "notes_on_the_results": {"notes": ["Part of Ti 3d lies far down, among the s bands, which pull its lower mark down to −8.3 eV, and can pull its centre too, which comes out at −3.30 eV, so neither is given as a value.", "Part of Sb 5p lies far down, among the s bands, which pull its lower mark down to −13.4 eV, and can pull its centre too, which comes out at −6.99 eV, so neither is given as a value.", "Within 1.5 eV of the Fermi level the density of states, per eV and atom and averaged over about 0.1 eV, is highest (1.37) at +1.15 eV. Within 1.5 eV of the Fermi level it is lowest (0.085) at −0.35 eV.", "The remaining notes are on the crystal's structure and ground state.", "The crystal's relaxation began in space group C2/m with 12 atoms in the primitive cell, and ended within 0.03 Å of the higher symmetry of space group R-3m."]}, "run_times": {"this_property": ["Our DFT code, r²SCAN+rVV10 single point with density of states (12 atoms, 7×7×7 k-mesh, 13×13×13 k-mesh for the density of states): 60 s on 16 vCPUs (AMD EPYC)."]}}